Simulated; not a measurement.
{"material": "amorphous SiO₂/largely crystalline HfO₂ with an oxide layer of 75% Nb and 25% Ta", "family": "dipole layers between amorphous silica and largely crystalline hafnia", "design": {"dopant": "Ta", "codopant": "Nb", "share": 75}, "added_cations_1e14_per_cm2": {"Nb": 5.44, "Ta": 1.81}, "method": "Learned potentials made this structure. NEP89 quenched the two films, and PET-MAD relaxed them, and then, with every mass set to 25 u, melted the middle of the stack at 5000 K, held it at 3200 K for 4.5 ps, cooled it to 1400 K in 9 ps and then to 100 K, and relaxed it. r²SCAN at 500 eV (PAW, Γ point, dipole correction) then relaxed it for up to 12 steps, towards 0.12 eV/Å. Atoms tagged 0 stayed where the potentials put them, and those tagged 2 moved as one body. The undoped stacks' and crystalline oxides' values were calculated beforehand in the DFT code, with the same PAW files. A threshold shift is the vacuum step of a blank, which is the same stack with a layer of HfO₂, less this stack's.", "check_against_measurements": "This method missed its check: for six elements, differences between mean shifts were 0.32 V off, where 0.25 was allowed and predicting no change gives 0.44. That supports a large change's direction, and not its size. The other quantities are unchecked. No measured shift was compared for Nb.", "limits": "There is no silicon channel, gate metal or fixed charge, and the layer was put at the interface by hand. The potentials have no explicit long-range electrostatics. PET-MAD's energies favour large dipoles more than r²SCAN's do, so it probably exaggerates differences between layers. The slab's free faces can set its gap. The melt's height is fixed by an assumed volume for each oxide, which the added thickness mostly repeats.", "note": "This is one small glass. Its step scatters from glass to glass by 0.6 to 1.2 V, depending on the layer, so only the mean of many is a prediction. A state's shares are as the DFT code divides it among the atoms, and another division would give other shares.", "zero_of_the_shifts": "The blank only adds HfO₂ to HfO₂, which should shift nothing, yet its vacuum step lies 0.26 ± 0.05 V from that of the stack with no layer, for an unknown cause. So the zero of these shifts is unsure by about that much, and those from the blank were mostly more negative than the measured ones.", "threshold_shift_of_all_cells_V": {"mean": -0.292, "standard_error": 0.065, "cells": 128, "mean_from_the_stack_with_no_layer": -0.027}, "r2SCAN": {"vacuum_step_hafnia_less_silica_eV": -0.864, "slab_gap_eV": 3.133, "highest_filled_state_shares": {"O": 0.95, "Si": 0.0, "Hf": 0.05, "Nb": 0.0, "Ta": 0.0}, "lowest_empty_state_shares": {"O": 0.32, "Si": 0.0, "Hf": 0.02, "Nb": 0.58, "Ta": 0.08}, "threshold_shift_V": 0.317, "largest_force_left_eV_per_angstrom": 0.055, "dopants": {"Nb": {"effective_coordination_number": 5.03, "oxygen_bond_angstrom": 1.943, "share_of_its_oxygens_on_Si": 0.12, "share_of_its_oxygens_on_Hf": 0.56}, "Ta": {"effective_coordination_number": 4.89, "oxygen_bond_angstrom": 1.917, "share_of_its_oxygens_on_Si": 0.1, "share_of_its_oxygens_on_Hf": 0.5}}, "Si_O_Si_bridges": 46, "oxygens_on_one_Si": 4, "O_O_bonds": 0}, "structure_from_the_learned_potentials": {"cell_angstrom": [10.5, 10.5, 30.0], "elements": "O O Si Si O O O O O Si O O O Si Si Si O O Si O Si O O Si O Si O Si O O O O O O O Si Si O Si O Si Si Si O O O Si Si O Si O O O O Si O O Si O O O O O O Si O O O O O Si O Hf O O O O Hf Hf Hf O O O O O Hf O Hf O Hf O O O O Hf Hf O O Hf O O O Hf Hf Hf O O O O Hf O O Hf O O Hf Hf O O O O O O O O Hf O Hf O O O O Hf O O O Hf Hf O Hf O O Hf O O O O O O O Nb O Nb Nb Ta O O Nb O O O Ta O O O O O Nb O O Nb O", "tags": "0101110001010011111010110011101101100000001000010100000110111011010100112212122211112121211122221212111212221122211211221221111211121221222112121111111111111111111111111111", "positions_angstrom": [[4.548, 9.423, 6.361], [9.844, 3.479, 9.427], [1.286, 8.733, 8.97], [0.614, 2.546, 9.844], [4.159, 8.368, 16.942], [3.471, 1.319, 10.991], [8.358, 1.677, 8.532], [8.595, 7.397, 7.825], [8.01, 4.345, 7.637], [4.244, 6.679, 10.306], [7.079, 8.586, 5.872], [0.293, 1.466, 11.013], [4.397, 6.359, 8.748], [4.321, 5.8, 7.252], [5.485, 8.769, 11.972], [3.35, 0.561, 12.437], [8.828, 8.522, 10.091], [8.498, 4.542, 12.438], [9.416, 5.714, 11.745], [0.946, 1.65, 8.514], [9.369, 7.249, 9.242], [2.76, 8.645, 8.283], [5.879, 1.224, 9.749], [4.79, 4.335, 11.813], [8.089, 6.135, 5.646], [7.242, 4.876, 6.292], [7.089, 9.05, 11.934], [4.438, 1.999, 9.86], [4.624, 10.068, 12.437], [6.336, 0.711, 5.39], [4.763, 8.197, 10.617], [2.693, 6.264, 10.675], [6.229, 2.314, 7.429], [7.391, 5.215, 14.677], [3.212, 4.39, 12.329], [0.662, 1.818, 6.903], [0.393, 9.435, 6.296], [3.767, 2.085, 8.363], [6.037, 2.273, 5.831], [2.039, 2.406, 6.327], [8.977, 3.139, 8.101], [6.831, 1.205, 8.43], [0.604, 10.446, 11.51], [0.237, 0.528, 5.997], [6.647, 10.227, 7.809], [4.456, 2.57, 5.691], [3.451, 2.866, 6.946], [8.658, 8.638, 11.698], [1.895, 8.942, 5.854], [1.99, 4.92, 11.321], [9.952, 2.892, 6.818], [6.951, 3.549, 5.32], [3.434, 4.455, 7.228], [9.718, 8.455, 5.702], [8.378, 7.651, 6.238], [4.807, 3.44, 10.463], [1.732, 3.648, 10.309], [3.227, 8.516, 6.709], [9.755, 9.776, 12.142], [0.52, 5.336, 11.918], [1.835, 0.003, 12.569], [3.613, 6.975, 6.381], [5.906, 3.865, 12.894], [5.221, 5.778, 11.234], [6.135, 9.835, 6.311], [9.05, 5.93, 10.153], [0.512, 7.299, 9.147], [9.057, 7.195, 12.385], [0.296, 9.447, 7.909], [5.799, 5.492, 6.686], [7.411, 4.017, 13.56], [1.264, 9.544, 10.336], [1.447, 0.188, 23.15], [5.282, 8.942, 22.671], [8.49, 5.622, 20.338], [0.079, 0.192, 24.623], [1.024, 7.17, 21.078], [9.284, 1.938, 24.251], [1.447, 7.188, 23.149], [9.284, 8.936, 24.253], [3.937, 3.804, 20.811], [8.361, 0.24, 15.432], [3.929, 0.063, 20.424], [8.93, 0.858, 20.668], [5.327, 7.191, 24.629], [7.843, 7.218, 19.295], [8.139, 0.188, 24.679], [2.514, 3.669, 19.398], [2.559, 1.938, 22.867], [10.484, 1.938, 20.575], [3.831, 2.121, 18.95], [6.756, 1.999, 19.291], [0.08, 7.191, 24.624], [8.139, 3.689, 24.678], [4.032, 8.937, 24.254], [6.696, 7.188, 23.156], [8.664, 1.203, 17.618], [0.032, 5.444, 22.666], [2.521, 0.444, 19.077], [7.807, 1.938, 22.867], [5.234, 4.692, 16.57], [9.466, 3.474, 19.834], [7.617, 3.865, 19.305], [1.447, 3.688, 23.15], [4.96, 8.798, 20.672], [8.139, 7.187, 24.68], [5.328, 0.19, 24.628], [7.808, 5.439, 22.866], [0.933, 4.994, 18.672], [5.193, 1.94, 20.525], [7.81, 8.938, 22.867], [5.328, 3.69, 24.63], [4.031, 5.438, 24.256], [1.23, 3.766, 21.03], [6.367, 5.544, 18.878], [4.032, 1.937, 24.256], [7.784, 0.063, 19.327], [6.428, 7.169, 21.022], [0.033, 8.942, 22.667], [5.281, 5.443, 22.672], [3.881, 7.173, 20.539], [0.079, 3.69, 24.622], [2.887, 3.689, 24.678], [6.064, 8.725, 18.996], [9.993, 10.035, 18.663], [10.465, 5.496, 20.454], [6.444, 3.76, 21.0], [6.696, 0.187, 23.156], [6.371, 0.124, 20.981], [8.487, 6.058, 17.536], [1.283, 2.031, 18.98], [2.887, 0.188, 24.678], [2.03, 8.81, 16.674], [0.032, 1.943, 22.665], [2.56, 8.938, 22.863], [1.21, 0.151, 20.866], [9.283, 5.438, 24.252], [6.696, 3.689, 23.156], [5.281, 1.944, 22.672], [5.016, 5.558, 20.495], [2.835, 3.389, 16.239], [2.886, 7.188, 24.677], [0.105, 8.851, 20.302], [2.559, 5.438, 22.865], [2.791, 8.751, 14.715], [7.714, 2.69, 14.456], [3.854, 6.152, 15.052], [8.551, 8.805, 20.323], [7.987, 8.818, 17.543], [1.894, 9.082, 18.696], [7.408, 1.717, 16.182], [2.065, 6.658, 16.854], [4.423, 7.96, 14.813], [9.596, 9.992, 16.794], [3.644, 1.734, 15.71], [5.411, 2.033, 15.793], [3.454, 1.421, 13.857], [7.001, 5.415, 16.478], [5.198, 7.662, 13.123], [10.398, 5.102, 15.926], [3.14, 0.395, 16.923], [6.044, 9.034, 16.994], [0.759, 10.426, 16.16], [3.645, 5.152, 18.551], [7.548, 3.524, 17.146], [0.007, 8.107, 16.572], [10.033, 7.17, 19.121], [0.123, 6.196, 17.236], [5.651, 9.445, 15.168], [6.332, 0.362, 17.353], [3.438, 5.189, 16.636], [6.301, 7.161, 16.231]]}, "structure_after_r2SCAN": {"cell_angstrom": [10.5, 10.5, 30.0], "elements": "O O Si Si O O O O O Si O O O Si Si Si O O Si O Si O O Si O Si O Si O O O O O O O Si Si O Si O Si Si Si O O O Si Si O Si O O O O Si O O Si O O O O O O Si O O O O O Si O Hf O O O O Hf Hf Hf O O O O O Hf O Hf O Hf O O O O Hf Hf O O Hf O O O Hf Hf Hf O O O O Hf O O Hf O O Hf Hf O O O O O O O O Hf O Hf O O O O Hf O O O Hf Hf O Hf O O Hf O O O O O O O Nb O Nb Nb Ta O O Nb O O O Ta O O O O O Nb O O Nb O", "tags": "0101110001010011111010110011101101100000001000010100000110111011010100112212122211112121211122221212111212221122211211221221111211121221222112121111111111111111111111111111", "positions_angstrom": [[4.548, 9.423, 6.361], [9.847, 3.497, 9.415], [1.286, 8.733, 8.97], [0.641, 2.597, 9.821], [4.265, 8.602, 16.809], [3.493, 1.416, 10.974], [8.358, 1.677, 8.532], [8.595, 7.397, 7.825], [8.01, 4.345, 7.637], [4.262, 6.762, 10.285], [7.079, 8.586, 5.872], [0.352, 1.532, 11.004], [4.397, 6.359, 8.748], [4.321, 5.8, 7.252], [5.549, 8.881, 11.893], [3.392, 0.668, 12.419], [8.888, 8.597, 10.044], [8.527, 4.636, 12.361], [9.445, 5.807, 11.704], [0.946, 1.65, 8.514], [9.374, 7.287, 9.228], [2.76, 8.645, 8.283], [5.888, 1.246, 9.75], [4.812, 4.408, 11.746], [8.089, 6.135, 5.646], [7.242, 4.876, 6.292], [7.145, 9.199, 11.823], [4.468, 2.057, 9.842], [4.647, 10.145, 12.398], [6.336, 0.711, 5.39], [4.798, 8.28, 10.564], [2.708, 6.365, 10.66], [6.229, 2.314, 7.429], [7.394, 5.43, 14.531], [3.233, 4.448, 12.253], [0.662, 1.818, 6.903], [0.393, 9.435, 6.296], [3.767, 2.085, 8.363], [6.037, 2.273, 5.831], [2.039, 2.406, 6.327], [8.977, 3.139, 8.101], [6.831, 1.205, 8.43], [0.662, 10.51, 11.489], [0.237, 0.528, 5.997], [6.647, 10.227, 7.809], [4.456, 2.57, 5.691], [3.451, 2.866, 6.946], [8.705, 8.739, 11.645], [1.895, 8.942, 5.854], [2.009, 5.0, 11.266], [9.952, 2.892, 6.818], [6.951, 3.549, 5.32], [3.434, 4.455, 7.228], [9.718, 8.455, 5.702], [8.378, 7.651, 6.238], [4.855, 3.517, 10.391], [1.744, 3.732, 10.244], [3.227, 8.516, 6.709], [9.803, 9.858, 12.111], [0.544, 5.421, 11.867], [1.888, 0.088, 12.545], [3.613, 6.975, 6.381], [5.926, 3.954, 12.83], [5.236, 5.865, 11.209], [6.135, 9.835, 6.311], [9.031, 5.981, 10.127], [0.512, 7.299, 9.147], [9.088, 7.294, 12.333], [0.296, 9.447, 7.909], [5.799, 5.492, 6.686], [7.421, 4.186, 13.473], [1.292, 9.571, 10.324], [1.457, 0.596, 22.992], [5.292, 9.35, 22.513], [8.523, 6.006, 20.202], [0.088, 0.6, 24.465], [1.062, 7.56, 20.923], [9.294, 2.346, 24.093], [1.456, 7.596, 22.991], [9.294, 9.345, 24.095], [3.968, 4.197, 20.657], [8.433, 0.533, 15.346], [3.966, 0.453, 20.278], [8.945, 1.282, 20.505], [5.337, 7.599, 24.471], [7.89, 7.606, 19.155], [8.148, 0.596, 24.521], [2.549, 4.055, 19.245], [2.569, 2.346, 22.709], [10.515, 2.335, 20.416], [3.861, 2.504, 18.8], [6.774, 2.398, 19.116], [0.089, 7.599, 24.466], [8.148, 4.097, 24.52], [4.041, 9.345, 24.096], [6.705, 7.596, 22.997], [8.754, 1.572, 17.496], [0.041, 5.852, 22.508], [2.553, 0.827, 18.941], [7.817, 2.347, 22.709], [5.285, 5.082, 16.438], [9.505, 3.873, 19.665], [7.658, 4.258, 19.161], [1.456, 4.096, 22.992], [4.985, 9.183, 20.516], [8.148, 7.596, 24.522], [5.337, 0.598, 24.47], [7.817, 5.847, 22.708], [0.974, 5.377, 18.521], [5.222, 2.334, 20.36], [7.819, 9.346, 22.709], [5.337, 4.098, 24.472], [4.041, 5.846, 24.098], [1.258, 4.16, 20.87], [6.418, 5.933, 18.706], [4.042, 2.345, 24.098], [7.818, 0.447, 19.19], [6.457, 7.568, 20.858], [0.042, 9.351, 22.509], [5.291, 5.851, 22.514], [3.919, 7.56, 20.381], [0.088, 4.098, 24.464], [2.896, 4.097, 24.52], [6.094, 9.096, 18.835], [10.063, 10.404, 18.539], [10.495, 5.886, 20.314], [6.477, 4.165, 20.835], [6.706, 0.595, 22.998], [6.403, 0.519, 20.814], [8.535, 6.406, 17.394], [1.318, 2.419, 18.828], [2.896, 0.596, 24.52], [2.118, 9.127, 16.565], [0.041, 2.351, 22.507], [2.57, 9.347, 22.705], [1.236, 0.548, 20.714], [9.293, 5.846, 24.094], [6.705, 4.097, 22.997], [5.29, 2.352, 22.514], [5.05, 5.948, 20.329], [2.902, 3.718, 16.086], [2.896, 7.596, 24.519], [0.147, 9.234, 20.17], [2.569, 5.847, 22.707], [2.865, 9.06, 14.612], [7.797, 2.899, 14.373], [3.885, 6.486, 14.914], [8.59, 9.195, 20.185], [8.064, 9.137, 17.424], [1.981, 9.444, 18.57], [7.469, 2.038, 16.11], [2.11, 6.998, 16.725], [4.51, 8.298, 14.69], [9.683, 10.329, 16.671], [3.717, 2.05, 15.604], [5.474, 2.388, 15.71], [3.532, 1.597, 13.777], [7.047, 5.75, 16.325], [5.37, 7.795, 13.075], [10.448, 5.445, 15.785], [3.253, 0.708, 16.825], [6.14, 9.34, 16.847], [0.858, 10.765, 16.066], [3.688, 5.523, 18.394], [7.6, 3.884, 16.989], [0.084, 8.459, 16.441], [10.066, 7.546, 18.98], [0.146, 6.545, 17.096], [5.647, 9.847, 15.062], [6.426, 0.68, 17.243], [3.467, 5.543, 16.483], [6.429, 7.536, 15.984]]}, "run_times": ["melt and quench of 2 cells with the learned potential PET-MAD, 64 runs (172 atoms): 2,526 to 6,703 s each on 4 vCPUs (AMD EPYC, Intel Xeon).", "r²SCAN relaxation, 128 runs (172 atoms): 105 to 1,336 s each on 16 vCPUs (AMD EPYC, Intel Xeon).", "HSE06 single point, 4 runs (172 atoms): 536 to 884 s each on 16 vCPUs (AMD EPYC)."]}